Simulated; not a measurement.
{"formula": "Mg5Pt4Ga", "space_group": "P4/mmm", "property": "Bader charges", "method": {"name": "r²SCAN, with Bader's analysis of the density", "program": "our DFT code", "known_error": "In our tests on over 100 crystals, our DFT code's and VASP's mean charges of an element differed by 0.01 e in the median, and by about 0.3 e at most, in perchlorates, where our DFT code's match a calculation with all the electrons."}, "notes": ["Sites are numbered by element in the order of the structure's list, and are given only where an element's atoms differ by 0.05 e or more.", "A Bader charge is not an oxidation state: in a salt it's usually smaller, and in an alloy it also counts how the atoms share the space.", "Our own script averages the atoms' charges, and gives any maximum of the density on a bond between two like atoms of a non-metal or metalloid to those atoms.", "Electrons between the atoms, as in an electride, count as an atom's unless the density has a maximum there.", "The values leave out spin–orbit coupling."], "caution": "The crystal's structure or ground state is in some doubt; see the notes after the results.", "values": {"mean_charges_e": {"Mg": 1.62, "Pt": -1.75, "Ga": -1.1}, "charges_of_unlike_sites_e": {"Pt1": -1.65, "Pt2": -1.85}, "mean_basin_volumes_Å3": {"Mg": 5.2, "Pt": 26.9, "Ga": 25.9}}, "structure": {"cell": {"a": 3.19, "c": 15.682}, "sites": [["Mg", "1a", 0, 0, 0], ["Mg", "2g", 0, 0, 0.1948], ["Mg", "2g", 0, 0, 0.3883], ["Pt", "2h", 0.5, 0.5, 0.0973], ["Pt", "2h", 0.5, 0.5, 0.2945], ["Ga", "1d", 0.5, 0.5, 0.5]], "relaxed_in": "r²SCAN", "starting_structure": "a calculated one from the Alexandria database"}, "ground_state": {"method": "r²SCAN", "program": "our DFT code", "energy_above_hull_meV_per_atom": 85, "magnetic_order": "none"}, "notes_on_the_results": {"notes": ["The remaining notes are on the crystal's structure and ground state.", "Started from a learned potential's guess instead, DFT relaxes the crystal into another form, with space group P4/mmm and 16.06 Å³ per atom, which is 21 meV per atom lower, and which the energy above the hull doesn't count."]}, "run_times": {"this_property": ["Our DFT code, r²SCAN single point with Bader charges (10 atoms, 576 k-points): 12 s on 4 vCPUs (AMD EPYC)."]}}